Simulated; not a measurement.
{"formula": "YPSe4", "space_group": "P-1", "property": "Seebeck coefficient against doping and temperature", "of": {"carriers": "holes"}, "method": {"name": "Boltzmann equation at a constant relaxation time, on HSE06's bands with spin–orbit coupling, as our own script fitted them to its levels and r²SCAN's", "program": "The DFT code and BoltzTraP2 26.3.1", "known_error": "In our only tests with gaps over 1 eV in r²SCAN, on three oxides and TiCoSb, whose gaps reach 2.2 eV, it fell short of all 14 measured coefficients, typically by a third."}, "notes": ["BoltzTraP2 interpolated the bands from 332 k-points that symmetry leaves distinct, and misses further points near the edges by about 1 meV.", "Each mass is that of one parabolic band with as many holes and the same conductivity or Seebeck coefficient.", "The values without an axis are for grains of all orientations side by side. In so low a symmetry the axes are the conductivity's principal ones, which are found anew at each doping and temperature.", "While one sign of carrier conducts, the coefficient depends on how the relaxation time changes with energy, and not on its length. The second set of values has scattering in proportion to the density of states, which in doped crystals missed measurements by more, nearly always falling short, and sometimes had the wrong sign.", "The highest power factor is sought among the dopings of 10¹⁷ to 10²¹ per cm³ that give the coefficient the carriers' own sign, and leave the Fermi level within 0.5 eV of the gap.", "Doping only moves the Fermi level in the static crystal's bands, which is crude at 10²¹ per cm³. Phonon drag and polarons are left out, and whether the crystal can be so doped or so heated isn't calculated.", "The remaining notes are on the crystal's structure and ground state.", "The gap in r²SCAN+rVV10 is typically 20 to 30% too narrow, by our tests."], "values": {"net_doping_per_cm3": [1e+18, 1e+19, 1e+20, 1e+21], "seebeck_coefficient_microvolt_per_K": {"300 K": [628, 431, 238, 66], "600 K": [698, 500, 303, 111], "900 K": [734, 536, 338, 143]}, "seebeck_coefficient_with_scattering_by_density_of_states_microvolt_per_K": {"300 K": [560, 364, 181, 60], "600 K": [665, 467, 272, 99], "900 K": [710, 512, 315, 125]}, "seebeck_coefficient_by_axis_microvolt_per_K": {"best conducting": {"300 K": [641, 444, 250, 71], "600 K": [705, 507, 309, 111], "900 K": [734, 536, 338, 138]}, "second": {"300 K": [595, 397, 204, 38], "600 K": [670, 472, 275, 98], "900 K": [723, 524, 328, 152]}, "third": {"300 K": [616, 418, 228, 64], "600 K": [706, 508, 312, 133], "900 K": [761, 562, 365, 175]}}, "conductivity_over_relaxation_time_1e18_per_ohm_m_s": {"300 K": [0.021, 0.21, 2.0, 15], "600 K": [0.016, 0.16, 1.6, 13], "900 K": [0.013, 0.13, 1.3, 11]}, "conductivity_over_relaxation_time_by_axis_1e18_per_ohm_m_s": {"best conducting": {"300 K": [0.043, 0.43, 4.2, 36], "600 K": [0.036, 0.36, 3.6, 31], "900 K": [0.031, 0.31, 3.0, 26]}, "second": {"300 K": [0.015, 0.15, 1.4, 6.9], "600 K": [0.0091, 0.09, 0.86, 5.8], "900 K": [0.0068, 0.068, 0.66, 5.3]}, "third": {"300 K": [0.004, 0.039, 0.37, 2.5], "600 K": [0.003, 0.03, 0.29, 2.4], "900 K": [0.0027, 0.027, 0.26, 2.4]}}, "fermi_level_below_the_valence_band_top_eV": {"300 K": [-0.12, -0.06, 0.0, 0.11], "600 K": [-0.31, -0.19, -0.07, 0.09], "900 K": [-0.51, -0.33, -0.15, 0.07]}, "conductivity_mass_in_electron_masses": {"300 K": [1.4, 1.4, 1.4, 1.9], "600 K": [1.7, 1.8, 1.8, 2.2], "900 K": [2.1, 2.1, 2.1, 2.5]}, "seebeck_mass_in_electron_masses": {"300 K": [2.8, 2.8, 2.9, 2.2], "600 K": [2.4, 2.4, 2.4, 2.0], "900 K": [2.2, 2.2, 2.1, 1.9]}, "highest_power_factor_over_relaxation_time_1e10_W_per_m_K2_s": {"300 K": 13, "600 K": 20, "900 K": 25}, "doping_at_that_power_factor_per_cm3": {"300 K": 3e+20, "600 K": 4e+20, "900 K": 6e+20}, "seebeck_coefficient_at_that_power_factor_microvolt_per_K": {"300 K": 166, "600 K": 183, "900 K": 184}, "gap_of_these_bands_eV": 1.98}, "structure": {"cell": {"a": 6.676, "b": 6.862, "c": 7.138, "alpha": 85.67, "beta": 87.79, "gamma": 83.23}, "sites": [["Y", "2i", 0.2076, 0.2061, 0.0648], ["P", "2i", 0.3048, 0.7625, 0.7968], ["Se", "2i", 0.0861, 0.0282, 0.7352], ["Se", "2i", 0.1123, 0.5257, 0.7595], ["Se", "2i", 0.3857, 0.7688, 0.0966], ["Se", "2i", 0.4287, 0.258, 0.386]], "relaxed_in": "r²SCAN+rVV10", "starting_structure": "a calculated one from the Open Quantum Materials Database"}, "ground_state": {"method": "r²SCAN+rVV10", "program": "dft", "energy_above_hull_meV_per_atom": 0, "magnetic_order": "none"}, "notes_on_the_results": {"notes": ["The bands are r²SCAN's, corrected by a fit to HSE06's own levels at 40 k-points. Near the edges the fit misses a point that is left out of it by about 2 meV, on average.", "The bands have a gap of 1.98 eV, against a gap of 1.47 eV in r²SCAN with spin–orbit coupling.", "Within 0.3 eV of their top, the valence bands have maxima at a point near k = (−0.35, 0.03, 0.13) (2 valleys), at the zone-boundary point k = (0, 0, 0.5) (one valley, 0.04 eV lower) and at the zone-boundary point k = (0.5, 0, 0) (one valley, 0.17 eV lower). Here k is in the reciprocal axes of the conventional cell. Valleys with a barrier of under 15 meV between them count as one."]}, "run_times": {"this_property": ["r²SCAN single point (12 atoms, 36 k-points): 13 s on 4 vCPUs (AMD EPYC).", "r²SCAN single point (12 atoms, 140 k-points): 12 s on 16 vCPUs (AMD EPYC).", "r²SCAN single point with band energies, 3 runs (12 atoms, 36 k-points): from 9 s (bands at 45 k-points) to 14 s (bands at 131 k-points) on 16 vCPUs (AMD EPYC), summing to 34 s.", "r²SCAN+SOC single point with band energies, 8 runs (12 atoms, 36 k-points): from 14 s (bands at 22 k-points) to 77 s (bands at 74 k-points) on 16 vCPUs, summing to 5.4 min.", "Gaussian-process model of a hybrid's correction to the bands, 3 runs: 1 to 2 s each on 4 vCPUs (AMD EPYC), summing to 5 s.", "HSE06+SOC single point with band energies, 3 runs (12 atoms, 18 k-points, light settings): from 62 s (bands at 9 k-points) to 2.4 min (bands at 12 k-points) on 32 vCPUs, summing to 5.5 min.", "BoltzTraP2, band interpolation and Boltzmann transport (12 atoms, 9 bands, 332 irreducible k-points): 8 s on 4 vCPUs (AMD EPYC).", "BoltzTraP2, band interpolation and search for valleys (12 atoms, 9 bands, 332 irreducible k-points): 5 s on 4 vCPUs (AMD EPYC).", "Together these used 4.6 vCPU-hours."]}}